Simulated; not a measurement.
{"formula": "Rb2MnH5", "space_group": "P4/mmm", "property": "refractive index and optical absorption", "method": {"name": "r²SCAN by independent particles, moved to HSE06's gap, without excitons, local fields, phonons or spin–orbit coupling", "program": "dft", "known_error": "We have no test on magnets, and in our tests on 54 other crystals with direct gaps over 1.2 eV, it missed the refractive index measured below the gap by 3% on average."}, "notes": ["The onsets share the error of HSE06's gap. In our tests on 44 magnetic insulators of 3d metals, HSE06 missed the measured gap, mostly an edge of absorption, by 0.7 eV on average, and was usually too wide.", "The remaining notes are on the crystal's structure and ground state.", "r²SCAN can choose the wrong magnetic order, or give one to a crystal that really has none."], "caution": "Some of these results are doubtful; see the notes after them.", "structure": {"cell": {"a": 6.038, "c": 4.01}, "sites": [["Rb", "2e", 0, 0.5, 0.5], ["Mn", "1a", 0, 0, 0], ["H", "1b", 0, 0, 0.5], ["H", "4j", 0.1987, 0.1987, 0]], "relaxed_in": "r²SCAN", "starting_structure": "a calculated one, made by putting other elements into a structure from the Materials Project or the Crystallography Open Database and relaxing it with the learned potential PET-OMat"}, "values": {"refractive_index_at_long_wavelengths": 1.78, "electronic_permittivity": 3.17, "refractive_index_at_589_nm": 1.89, "refractive_index_at_589_nm_by_polarisation": {"across c": 1.78, "along c": 2.09}, "birefringence_at_long_wavelengths": 0.205, "birefringence_at_589_nm": 0.312, "abbe_number": null, "onset_of_direct_absorption_at_1_per_μm_eV": 2.5, "onset_above_band_gap_eV": 0.82, "onset_of_direct_absorption_at_10_per_μm_eV": 3.49, "direct_absorption_at_589_nm_per_μm": 0.25, "efficiency_of_an_ideal_solar_cell_0.5_μm_thick_by_direct_absorption_percent": 10.4}, "ground_state": {"method": "r²SCAN", "program": "dft", "energy_above_hull_meV_per_atom": 16, "magnetic_order": "antiferromagnetic"}, "notes_on_the_results": {"notes": ["Every transition is moved up by 1.03 eV, which makes the least direct gap 1.68 eV, as in HSE06. That is also its band gap, to within 0.02 eV.", "The transition across r²SCAN's least direct gap is forbidden or nearly so: its Kane energy 2|p|²/m is under 0.01 eV. The first transition at that point whose mean Kane energy is 1 eV or more lies 1.82 eV higher.", "Direct absorption that is under 1 per μm, but can still matter in a thick piece, begins at the least direct gap of 1.68 eV.", "Some polarisation reaches 1 per μm at 2.49 eV, and each has done so by 2.64 eV. But they don't all reach it at once until 2.89 eV. By axis, it is first reached at 2.64 eV across c and 2.49 eV along c.", "Up to 9 eV, the mean ε₂, smoothed by 0.1 eV, has peaks of 4.3 at 3.7 eV, 4.1 at 5.5 eV and 1.9 at 6.9 eV.", "Light of 589 nm lies above the direct gap, so the index there is the real part of a complex one, which we haven't tested and which can change fast with the wavelength. The mean index rises by 0.0943 from 656 to 486 nm, for an Abbe number of 9.4, which doesn't count, since the crystal absorbs at or near those wavelengths.", "Sunlight (AM1.5G) offers 23.2 mA/cm² above the band gap of 1.67 eV, of which a film 500 nm thick on a mirror, with no reflection at its front, absorbs 8.3. With only the radiative loss of a perfect absorber with that gap, a film's efficiency would be 10.4%. That is as uncertain as the absorption near the edge.", "The shift exceeds the gap that it corrects, so the strength of the absorption near the edge is uncertain. Where that absorption is strong, the index is uncertain too, even at long wavelengths. In a magnet one shift for all transitions is crude, and those within an ion's own shell, which colour many such crystals, are missing.", "The remaining notes are on the crystal's structure and ground state.", "Without a U, the gap in r²SCAN of a compound with moments on an open d shell can be several times too narrow."]}, "run_times": {"this_property": ["HSE06 single point (16 atoms, 32 k-points, spin-polarised): 17 s on 16 vCPUs (Intel Xeon).", "r²SCAN single point with independent-particle optics (16 atoms, 150 k-points, 75-point k-mesh for the optics, 106 bands, k·p interpolation between the k-points, spin-polarised): 87 s on 4 vCPUs (Intel Xeon).", "r²SCAN single point with independent-particle optics (16 atoms, 150 k-points, 1 k-point for the optics, 33 empty bands, spin-polarised): 34 s on 4 vCPUs (Intel Xeon).", "Together these used 13 vCPU-minutes."]}}